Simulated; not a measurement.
{"formula": "Rb3Tl2AgCl6", "space_group": "C2/m", "property": "electric field gradients and quadrupole couplings", "method": {"name": "r²SCAN+rVV10", "program": "dft", "known_error": "In our tests on 74 crystals, 83 quadrupole couplings of various elements lay typically 10% from the measured ones, and within 25% four times in five, though small ones can be far off."}, "notes": ["The gradients are for atoms at rest. Vzz is the tensor's principal value of largest size. A coupling is the size of eQVzz/h, for the isotope's tabulated quadrupole moment Q (Stone, IAEA, INDC(NDS)-0833, 2021). A site's number counts its element's sites in the structure's order.", "Spin–orbit coupling is left out, which can move the gradients at and beside Tl. In our tests it moved some heavy elements' by next to nothing, and Bi's in Bi₂Se₃ by over half.", "We haven't compared a gradient at Tl with measurement, so the known error doesn't cover it.", "The remaining notes are on the crystal's structure and ground state.", "r²SCAN+rVV10 puts Cu's and Ag's filled d levels too high, so such a compound's gap is typically 1 to 2 eV too narrow, and can close.", "With spin–orbit coupling a gap in r²SCAN+rVV10 is usually too narrow, so it needn't be nearer the real one than the gap without."], "caution": "The crystal's structure or ground state is in some doubt; see the notes after the results.", "structure": {"cell": {"a": 7.821, "b": 13.489, "c": 7.54, "beta": 110.35}, "sites": [["Rb", "2a", 0, 0, 0], ["Rb", "4g", 0, 0.3251, 0], ["Tl", "4h", 0, 0.1635, 0.5], ["Ag", "2d", 0, 0.5, 0.5], ["Cl", "4i", 0.2733, 0, 0.7336], ["Cl", "8j", 0.2738, 0.1526, 0.2756]], "relaxed_in": "r²SCAN+rVV10", "starting_structure": "a calculated one from the Alexandria database"}, "values": {"sites": {"Rb1": {"Vzz_1e21_V_per_m2": -4.28, "asymmetry": 0.54, "isotope": "87Rb", "quadrupole_coupling_size_MHz": 13.8, "highest_NQR_line_MHz": 7.24}, "Rb2": {"Vzz_1e21_V_per_m2": -2.16, "asymmetry": 0.58, "isotope": "87Rb", "quadrupole_coupling_size_MHz": 6.98, "highest_NQR_line_MHz": 3.68}, "Tl": {"Vzz_1e21_V_per_m2": 4.83, "asymmetry": 0.06}, "Ag": {"Vzz_1e21_V_per_m2": 0.9, "asymmetry": 0.8}, "Cl1": {"Vzz_1e21_V_per_m2": 2.29, "asymmetry": 0.28, "Vzz_axis": "towards a neighbouring Ag", "isotope": "35Cl", "quadrupole_coupling_size_MHz": 4.52, "highest_NQR_line_MHz": 2.29}, "Cl2": {"Vzz_1e21_V_per_m2": 2.62, "asymmetry": 0.19, "Vzz_axis": "towards a neighbouring Ag", "isotope": "35Cl", "quadrupole_coupling_size_MHz": 5.18, "highest_NQR_line_MHz": 2.6}}}, "ground_state": {"method": "r²SCAN+rVV10", "program": "dft", "energy_above_hull_meV_per_atom": 53, "magnetic_order": "none"}, "notes_on_the_results": {"notes": ["By Löwdin's projections, Cl1's p orbital along the axis of Vzz holds 1.88 electrons, and the two across it 1.88 each on average; Cl2's p orbital along the axis of Vzz holds 1.88 electrons, and the two across it 1.88 each on average. These counts move charge from anions to cations, so they compare only between sites with like neighbours, and to about 0.03 electron. In our tests an imbalance of under 0.2 electron followed the gradient poorly.", "The remaining notes are on the crystal's structure and ground state.", "The crystal's relaxation moved far from the starting structure."]}, "run_times": {"this_property": ["r²SCAN+rVV10 single point with electric field gradients (12 atoms, 5×5×5 k-mesh): 14 s on 16 vCPUs (Intel Xeon).", "r²SCAN+rVV10 single point (12 atoms, 5×5×5 k-mesh): 13 s on 16 vCPUs (Intel Xeon).", "Together these used 7.2 vCPU-minutes."]}}